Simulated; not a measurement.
{"step": "Ta(CH3O)4(NH2)* + H* → Ta(CH3O)3(NH2)* + CH3OH*", "face": "ε-TaN(10-11)", "about": "Part of a network of reactions for the thermal atomic layer deposition of TaN on itself. The slab was cut from the crystal at rev-vdW-DF2's lattice (a = 5.210, c = 2.913 Å), and is 9.2 Å thick, with its lowest 58% of atoms held and N outermost. In rev-vdW-DF2 it had the lowest surface energy of 12 endings with the film's own formula, of 4 low-index faces that aren't polar, each in its smallest cell. In rev-vdW-DF2's tests of this slab with Cl, CO and an adatom, a finer k-mesh than the energies' moved an energy of adsorption by up to 0.02 eV (0.7%), a wider cell (where the site was the same) by 0.006 eV (0.3%), and more held layers by 0.03 eV (1.1%), where the percentages are of those energies' mean size. Vibrations are taken on a rigid slab, so by the reduced mass the stretch of a bond to one of its N, other than H's, can be a quarter or more too low. The film is taken to be this form of the crystal, though it may grow in another, or be amorphous.", "method": "Plane-wave PAW DFT in our DFT code. rev-vdW-DF2 made the structures and vibrations, from starts that learned potentials proposed, and r²SCAN+rVV10, optB88-vdW and RPBE are single points on those structures. optB88-vdW is close kin to rev-vdW-DF2, so their agreement shows little, and RPBE has no dispersion, so it binds large fragments too weakly. A star marks what is adsorbed. Each fragment is alone in its cell on a clean face, where a film that grows is crowded and rough. Energies are electronic, with no zero-point energy unless they say so. The slab is Ta84N84, with its lowest 98 atoms held, in a cell of 1.96 nm² by 27.5 Å, with a dipole correction. Its k-mesh is 2×2 shifted for structures and 2×2 shifted for energies, which are extrapolated from a Gaussian smearing of 0.2 eV. Each energy had a search for lower electronic states. rev-vdW-DF2's also tested for a magnet, and the other methods have spin only where it found one. Wavenumbers are with the slab held still, so by the reduced mass the stretch of a bond to one of its atoms is too low, by up to about half where that atom is much the lighter. Reactants and products are each at their lowest found, and apart, from runs that aren't among those timed here. Atoms count as bonded within 1.22 times the sum of their covalent radii plus 0.1 Å, and hollows of different stacking aren't told apart.", "search": "The learned potential PET-MAD began 18 scans and 40 guesses with the bonds half made, and refined the lowest, which it also tried at 24 other places. Another learned potential climbed from 32 copies of the lowest tops. A second search began from a low pose of Ta(CH3O)4(NH2)* that DFT had relaxed. DFT tried 4 of the lowest paths, and a lower one may exist. Moves between sites and conformers are taken to be faster than the step. One calculator jumped between all these structures, which is the likely cause of any warning on its trajectory's energy.", "known_errors": ["Against 15 barriers of small molecules on Ru, Rh, Ir and NiAl, derived from measurements (three are those of functionals that match molecular beams, one of them RPBE), the mean absolute error was 0.41 eV (46% of the mean size) in rev-vdW-DF2, 0.50 (55%) in r²SCAN+rVV10, 0.35 (39%) in optB88-vdW and 0.16 (18%) in RPBE. On average rev-vdW-DF2 put the 7 from the gas 0.56 eV (77%) too low, the 5 splittings on the surface 0.29 eV (31%) too low and the 3 recombinations 0.28 eV (22%) too high. In rev-vdW-DF2, 29 differences between them of over 0.2 eV (0.87 on average) were 58% off, and 86% had the right sign. So rev-vdW-DF2 missed our pass mark (0.2 eV and 25%, with differences under 50% off and 85% right in sign). RPBE met it. Trends between faces are barely tested. No measured case had a halogen, a precursor or a large ligand, or was on Mo or a silicide.", "In all 26 whole reactions that were checked against tabulated enthalpies (of metal halides, carbonyls and RuO₄), all four methods put the way from the gaseous precursor to the film too far uphill, by a mean 1.6 to 1.9 eV a molecule (47% to 57% of the mean size). Their spread doesn't show this error, and how it's shared among the steps is unknown.", "A random 162 steps were searched again on PET-MAD alone, about three times as hard and from another seed. In rev-vdW-DF2 its top was over 0.1 eV lower (about 14% of a typical barrier) in 24, and that much higher in 11. Only 10 of the lower ones were converged saddles that lead to the products, and those were at most 0.5 eV lower.", "As a test of the program alone, VASP made r²SCAN+rVV10 single points on the same structures for 1099 steps of smaller fragments without spin. Its barriers differed from our DFT code's by a mean 0.004 eV (0.6% of their mean size), and by at most 0.03."], "outcome": "On the lowest proposed path DFT couldn't converge this step's saddle, so the barrier is only an estimate, which may be too high or too low. The top is no stationary point: DFT relaxed it with its reacting coordinates held where PET-MAD's path was highest, and with springs on any other bond within the adsorbate that was about to part. ", "reaction_energy_eV": {"rev-vdW-DF2": 0.52, "r²SCAN+rVV10": 0.53, "optB88-vdW": 0.51, "RPBE": 0.02, "range": "0.51 eV, 129% of their mean size (0.02 eV without RPBE)", "signs": "too near zero to tell"}, "in_rev-vdW-DF2": {"apart": {"Ta(CH3O)4(NH2)*": "Ta to 2 N and 4 Ta; O to 2 Ta; O to 1 Ta (×2); N to 1 Ta", "H*": "H to 2 Ta", "Ta(CH3O)3(NH2)*": "Ta to 1 N and 4 Ta; O to 1 Ta (×2); N to 1 Ta", "CH3OH*": "O to 1 Ta"}, "at_the_top": {"bonds_to_the_slab_Å": {"Ta1–N(s)": [2.02, 2.21], "Ta1–Ta(s)": [2.94, 3.04, 3.1, 3.47], "O11–Ta(s)": [2.17, 2.57], "O16–Ta(s)": [2.23], "O21–Ta(s)": [2.06], "N22–Ta(s)": [2.25], "H25–Ta(s)": [2.02, 2.19]}, "own_bonds_Å": {"Ta1–O6": 1.93, "C2–O6": 1.41, "C7–O11": 1.45, "Ta1–O16": 2.12, "C12–O16": 1.43, "Ta1–O21": 2.12, "C17–O21": 1.44, "Ta1–N22": 2.22}, "bader_charge_e": -0.69, "bader_charges_e": {"Ta1": 2.38, "C2": 0.54, "O6": -1.13, "C7": 0.43, "O11": -1.11, "C12": 0.49, "O16": -1.18, "C17": 0.47, "O21": -1.18, "N22": -1.22}, "work_function_eV": {"clean": 4.27, "with_it": 3.54}, "d_band_centre_of_the_bonded_atoms_when_clean_eV": 0.92, "largest_move_of_a_slab_atom_Å": 0.17, "wavenumbers_cm-1": "1096i 33i 61 77 85 91 100 105 108 119 127 131 147 155 168 181 190 207 224 238 250 256 293 312 340 356 362 416 458 461 497 619 709 792 815 913 991 1026 1075 1113 1120 1123 1124 1127 1138 1150 1153 1252 1402 1409 1413 1416 1419 1424 1428 1430 1436 1438 1443 1453 1486 2863 2902 2914 2928 2929 2967 2970 2984 2997 3007 3010 3024 3338 3441"}}, "notes": ["Whatever has over nine atoms other than H is in a wider cell than the rest. Each energy is taken against its own cell's clean slab.", "Another path has a saddle in rev-vdW-DF2, at +0.81 eV from this top."], "run_times": ["a search for a fragment's poses with the learned potential PET-MAD (192 atoms): 2,387 s on 16 vCPUs (AMD EPYC).", "a search for a step's saddles with the learned potential PET-MAD, 2 runs (193 atoms): 4,802 to 9,317 s each on 16 vCPUs (AMD EPYC, Intel Xeon).", "rev-vdW-DF2 search for a saddle and its ends in our DFT code, with the learned potential PET-MAD choosing the steps, 3 runs (193 atoms): 2,786 to 37,297 s each on 16 vCPUs (AMD EPYC, Intel Xeon).", "rev-vdW-DF2 relaxation of a slab in our DFT code (168 atoms): 202 s on 16 vCPUs (Intel Xeon).", "a run of our DFT code that needed more memory, 3 runs (168 to 193 atoms): 312 to 28,813 s each on 16 vCPUs (AMD EPYC, Intel Xeon).", "rev-vdW-DF2 single point on a slab in our DFT code, with a search for lower electronic states, 2 runs (168 to 193 atoms): 808 to 890 s each on 32 vCPUs (AMD EPYC, Intel Xeon).", "r²SCAN+rVV10 single point on a slab in our DFT code, with a search for lower electronic states, 2 runs (168 to 193 atoms): 505 to 1,000 s each on 16 vCPUs (AMD EPYC, Intel Xeon).", "optB88-vdW single point on a slab in our DFT code, with a search for lower electronic states, 2 runs (168 to 193 atoms): 276 to 496 s each on 16 vCPUs (Intel Xeon).", "RPBE single point on a slab in our DFT code, with a search for lower electronic states, 2 runs (168 to 193 atoms): 241 to 431 s each on 16 vCPUs (Intel Xeon).", "rev-vdW-DF2 single point on a slab in our DFT code, with a search for lower electronic states (168 atoms): 192 s on 16 vCPUs (AMD EPYC).", "searches for saddles and their ends with a learned potential, and not DFT (193 atoms): 23 s on one shared H100.", "rev-vdW-DF2 search for a saddle and its ends in our DFT code, with the learned potential PET-MAD choosing the steps (193 atoms): 9,879 s on 32 vCPUs (Intel Xeon).", "rev-vdW-DF2 force constants of an adsorbate by finite differences in our DFT code, 5 runs (193 atoms): 2,674 to 6,961 s each on 16 vCPUs (AMD EPYC, AMD EPYC 9755, Intel Xeon)."]}